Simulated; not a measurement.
{"formula": "Al4C2SeS", "space_group": "I-4", "property": "vacancy", "of": {"defect": "C vacancy", "site": ["C", "2a", 0, 0, 0], "charge": 0}, "method": {"name": "r²SCAN supercell, relaxed in a fixed cell", "program": "dft", "known_error": "In 25 pure metals the vacancy's energy was 0.3 eV from the measured one on average and up to 1.1 eV off, and five vacancies other than O's in compounds with a gap were 0.2 to 1.1 eV too low; no alloy or metallic compound was checked, and of magnetic compounds only two oxides, whose O vacancies were 0.3 and 0.9 eV too high."}, "notes": ["It is in a supercell of 64 atoms that repeats every 10.2 Å.", "In the compound the chemical potential of C is at most its element's, and wherever it is lower, the vacancy costs less by as much.", "Only the neutral defect was calculated, though in a crystal with a gap a charged one may cost less.", "An element's sites are numbered in the order in which the structure lists them.", "The remaining notes are on the crystal's structure and ground state.", "The gap in r²SCAN is typically 20 to 30% too narrow, by our tests."], "values": {"formation_energy_with_its_atom_put_in_its_element_eV": 2.77, "element_as": "graphite (space group P6_3/mmc)", "change_of_net_moment_muB": 0.0}, "structure": {"cell": {"a": 5.099, "c": 9.741}, "sites": [["Al", "8g", 0.1685, 0.2448, 0.1273], ["C", "2a", 0, 0, 0], ["C", "2c", 0, 0.5, 0.25], ["Se", "2b", 0, 0, 0.5], ["S", "2d", 0, 0.5, 0.75]], "relaxed_in": "r²SCAN", "starting_structure": "a calculated one from the Open Quantum Materials Database"}, "ground_state": {"method": "r²SCAN", "program": "dft", "energy_above_hull_meV_per_atom": 8, "magnetic_order": "none"}, "notes_on_the_results": {"notes": ["Of the sites that DFT relaxed, the cheapest is C1. With no atom moved, it would take 3.77 eV in a run without spin, and perhaps far less with spin. In the unrelaxed cell, electrons or holes crowd the bands, for which our own rough estimate has taken 0.45 eV off. Without such corrections, relaxing gains 1.45 eV.", "Relaxing moves the nearest atoms: 4 Al by 0.05 Å outwards.", "The crystal's gap in r²SCAN is 1.87 eV, and the vacancy leaves 2.0 electrons in it, about 1.0 eV above the valence band.", "A learned potential (PET-OMat) gave DFT its first guesses, and found no other low minimum by pushing the atoms around this vacancy. From the undistorted crystal, DFT reached the same energy. Also relaxed: C2, 1.10 eV higher (its largest move is Al's 0.14 Å and its highest filled level lies about 1.5 eV above the valence band)."]}, "run_times": {"this_property": ["The learned potential PET-OMat, relaxations of a supercell with a vacancy (63 atoms, 2 defect positions): 38 s on 16 vCPUs (AMD EPYC).", "r²SCAN relaxation in a fixed cell, 5 runs (9 k-points): from 13 s (63 atoms, 5 steps) to 22 s (63 atoms, spin-polarised, 5 steps) on 16 vCPUs (AMD EPYC), summing to 80 s.", "r²SCAN single point, 10 runs (63 atoms): from 13 s (16 k-points) to 38 s (9 k-points, spin-polarised) on 16 vCPUs (AMD EPYC), summing to 3.9 min.", "r²SCAN single point, 3 runs: from 6 s (8 atoms, 72 k-points) to 20 s (63 atoms, 9 k-points) on 4 vCPUs (AMD EPYC), summing to 34 s.", "Together these used 96 vCPU-minutes.", "Its runs, timed or not, include those on the perfect crystal, but not any shared ones behind its element's energy."]}}